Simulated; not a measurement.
{"formula": "TaRu3", "space_group": "I4/mmm", "property": "phonon spectrum", "method": {"name": "harmonic phonons by finite displacements in r²SCAN", "program": "The DFT code for the forces and phonopy 4.13 for the interpolation, with our own scripts for the force constants and sums", "known_error": "In our tests on crystals that r²SCAN makes metals without moments, the entropy at 298 K was typically 2% from the measured one and at worst 13% too low (13 crystals), the highest optical frequency at Γ, without any longitudinal shift, typically 4% and at worst 14% (14), and the zone's boundary wasn't tested."}, "notes": ["The force constants are from frozen waves at 10 distinct wavevectors, on a superlattice that is at least 10 Å across.", "The electrons are smeared by 0.15 eV, which weakens any anomaly that comes from the Fermi surface.", "The sums over the modes are given whether or not the crystal survives to each temperature, and leave out anharmonicity, thermal expansion and the electrons' part.", "The k-points can move a metal's low modes far: in our tests a denser mesh raised one by half in one metal, and made a large imaginary one real in another.", "An instability that the Fermi surface causes between the calculated wavevectors could be missed, as could a weak one to a uniform strain.", "The Debye temperature is that of a Debye spectrum with the same mean frequency, and can lie far from the usual one, which rests on the sound waves.", "The dispersion's lines are in the reciprocal axes of the conventional cell, and run from Γ up to the wave that doubles the primitive cell. A point with * is interpolated, which is least sure for the lowest branches, and can make a real mode imaginary.", "Wavevectors q are in the reciprocal axes of the conventional cell.", "The values leave out spin–orbit coupling."], "caution": "The crystal's structure or ground state is in some doubt; see the notes after the results.", "structure": {"cell": {"a": 3.856, "c": 15.658}, "sites": [["Ta", "4e", 0, 0, 0.1196], ["Ru", "4c", 0, 0.5, 0], ["Ru", "4d", 0, 0.5, 0.25], ["Ru", "4e", 0, 0, 0.3716]], "relaxed_in": "r²SCAN", "starting_structure": "a calculated one from the Alexandria database"}, "values": {"has_imaginary_modes": false, "highest_frequency_cm-1": 234, "optical_frequencies_at_gamma_cm-1": [104, 104, 116, 116, 130, 135, 138, 138, 148, 148, 165, 165, 165, 175, 187, 196, 196, 197, 206, 206, 220], "frequencies_at_zone_boundary_cm-1": {"q = (0, 0, 1)": [68, 68, 76, 76, 93, 111, 119, 119, 122, 122, 143, 150, 158, 158, 163, 174, 178, 178, 180, 180, 199, 208, 209, 209], "q = (1/2, 1/2, 0)": [69, 72, 74, 92, 93, 95, 103, 114, 124, 135, 145, 152, 159, 160, 165, 168, 179, 191, 191, 198, 201, 201, 217, 234], "q = (1/2, 0, 1/2)": [94, 94, 99, 110, 118, 121, 128, 139, 141, 143, 151, 153, 172, 173, 178, 183, 184, 188, 189, 193, 195, 198, 203, 204]}, "dispersion_cm-1": {"(ζ, 0, 0)": {"ζ = 0": [0, 0, 0, 104, 104, 116, 116, 130, 135, 138, 138, 148, 148, 165, 165, 165, 175, 187, 196, 196, 197, 206, 206, 220], "ζ = 1/4*": [72, 75, 92, 99, 109, 114, 123, 135, 140, 140, 146, 149, 153, 159, 168, 179, 182, 189, 190, 195, 200, 207, 211, 211], "ζ = 1/2": [94, 95, 99, 109, 121, 121, 123, 138, 140, 146, 153, 154, 172, 173, 178, 180, 185, 187, 188, 196, 197, 199, 202, 206], "ζ = 3/4*": [62, 72, 96, 100, 111, 120, 130, 131, 136, 139, 145, 151, 164, 166, 169, 176, 178, 182, 187, 189, 199, 200, 205, 212], "ζ = 1": [68, 68, 76, 76, 93, 111, 119, 119, 122, 122, 143, 150, 158, 158, 163, 174, 178, 178, 180, 180, 199, 208, 209, 209]}, "(ζ, ζ, 0)": {"ζ = 0": [0, 0, 0, 104, 104, 116, 116, 130, 135, 138, 138, 148, 148, 165, 165, 165, 175, 187, 196, 196, 197, 206, 206, 220], "ζ = 1/8*": [36, 55, 90, 100, 101, 112, 115, 127, 134, 142, 146, 148, 152, 159, 171, 175, 176, 188, 194, 195, 202, 204, 213, 216], "ζ = 1/4": [65, 88, 90, 92, 105, 113, 122, 129, 131, 140, 153, 153, 157, 165, 171, 179, 180, 182, 192, 198, 204, 205, 211, 224], "ζ = 3/8*": [75, 75, 83, 84, 106, 109, 112, 125, 126, 143, 143, 146, 154, 166, 166, 175, 184, 186, 193, 198, 198, 206, 216, 231], "ζ = 1/2": [69, 72, 74, 92, 93, 95, 103, 114, 124, 135, 145, 152, 159, 160, 165, 168, 179, 191, 191, 198, 201, 201, 217, 234]}, "(0, 0, ζ)": {"ζ = 0": [0, 0, 0, 104, 104, 116, 116, 130, 135, 138, 138, 148, 148, 165, 165, 165, 175, 187, 196, 196, 197, 206, 206, 220], "ζ = 1/4*": [19, 19, 28, 102, 102, 116, 116, 127, 135, 135, 137, 151, 151, 166, 166, 166, 174, 181, 195, 195, 199, 206, 206, 219], "ζ = 1/2": [38, 38, 55, 97, 97, 116, 116, 123, 129, 129, 139, 154, 154, 166, 169, 169, 170, 173, 191, 191, 200, 207, 207, 215], "ζ = 3/4*": [56, 56, 79, 87, 87, 117, 118, 118, 125, 125, 141, 157, 157, 157, 164, 173, 173, 174, 185, 185, 199, 208, 208, 211], "ζ = 1": [68, 68, 76, 76, 93, 111, 119, 119, 122, 122, 143, 150, 158, 158, 163, 174, 178, 178, 180, 180, 199, 208, 209, 209]}}, "density_of_states": {"bin_width_cm-1": 20, "percent_of_modes": [0, 0, 1, 4, 11, 10, 14, 14, 14, 20, 11, 2]}, "mean_frequency_cm-1": 152, "mean_frequency_by_element_cm-1": {"Ta": 116, "Ru": 163}, "debye_temperature_of_the_mean_frequency_K": 291, "widest_gap_cm-1": 0, "zero_point_energy_meV_per_atom": 28.2, "vibrational_free_energy_meV_per_atom": {"50 K": 28, "100 K": 24, "200 K": 5, "298 K": -26, "600 K": -163, "1000 K": -405}, "vibrational_entropy_J_per_K_mol_atoms": {"50 K": 2.8, "100 K": 11.3, "200 K": 25.2, "298 K": 34.5, "600 K": 51.5, "1000 K": 64.2}, "isochoric_heat_capacity_J_per_K_mol_atoms": {"50 K": 7.2, "100 K": 16.9, "200 K": 22.5, "298 K": 23.8, "600 K": 24.6, "1000 K": 24.8}, "isochoric_specific_heat_at_298_K_J_per_g_K": 0.196, "mean_on_site_force_constant_N_per_m": {"Ta": 160, "Ru": 167}, "rms_displacement_along_one_axis_at_298_K_Å": {"Ta": 0.063, "Ru": 0.06}, "rms_displacement_along_one_axis_at_0_K_Å": {"Ta": 0.03, "Ru": 0.033}, "rms_displacement_by_axis_at_298_K_Å": {"Ta": {"c": 0.064, "perpendicular to c": 0.063}, "Ru": {"c": 0.059, "perpendicular to c": 0.061}}}, "ground_state": {"method": "r²SCAN", "program": "dft", "energy_above_hull_meV_per_atom": 83, "magnetic_order": "none"}, "notes_on_the_results": {"notes": ["The zone's boundary is listed only where a wave doubles the cell. The softest mode there has 52% of its kinetic energy on Ta and 48% on Ru, and moves the atoms mostly perpendicular to c.", "The spectrum has no gap wider than 6 cm⁻¹.", "The remaining notes are on the crystal's structure and ground state.", "Another structure of this formula, one from the Materials Project in space group Pm-3m, lies 18 meV per atom below the crystal."]}, "run_times": {"this_property": ["r²SCAN single point (8 atoms, 1,024 k-points): 21 s on 4 vCPUs (Intel Xeon).", "r²SCAN single point, 50 runs: from 38 s (8 atoms, 1,024 k-points) to 14 min (32 atoms, 256 k-points) on 16 vCPUs, summing to 2.9 h.", "phonopy, phonon spectrum and thermal properties from given force constants (8 atoms): 2 s on 4 vCPUs (AMD EPYC).", "phonopy, phonon density of states from given force constants (8 atoms): 2 s on 4 vCPUs (AMD EPYC).", "phonopy, phonon dispersion from given force constants (8 atoms): 2 s on 4 vCPUs (AMD EPYC).", "Together these used 46 vCPU-hours."]}}